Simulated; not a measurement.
{"formula": "Ag2MgSiTe4", "space_group": "I-42m", "property": "quasiparticle band gap", "method": {"name": "G₀W₀ from r²SCAN with the DFT code's correction for the incomplete basis, without phonons or spin–orbit coupling, but for the values that name the coupling", "program": "The DFT code, with the basis correction from", "known_error": "In our tests on 29 compounds of Ag, G₀W₀ from r²SCAN with the basis correction and the self-energy's diagonal alone missed 16 measured band gaps by 0.2 eV on average (by 7% in the median) and by 0.4 at worst, and was too wide in 4 and too narrow in 12. It lay from 0.27 eV below to 0.70 eV above the 13 measured optical gaps, which excitons can lower, and differed from them by 9% in the median. Spin–orbit coupling was included in those tests."}, "notes": ["For the gap with spin–orbit coupling, each band edge is moved as the coupling moves it in r²SCAN."], "values": {"band_gap_eV": 1.71, "gap_type": "direct", "valence_top_at": "Γ", "conduction_bottom_at": "Γ", "least_direct_gap_eV": 1.71, "numerical_error_eV": 0.25, "quasiparticle_weight_at_valence_top": 0.77, "quasiparticle_weight_at_conduction_bottom": 0.78, "gap_between_the_same_states_in_r²SCAN_eV": 1.02, "gap_between_the_same_states_with_bare_exchange_eV": 6.6, "band_gap_with_spin_orbit_eV": 1.52, "least_direct_gap_with_spin_orbit_eV": 1.52}, "structure": {"cell": {"a": 6.27, "c": 12.535}, "sites": [["Ag", "4d", 0, 0.5, 0.25], ["Mg", "2a", 0, 0, 0], ["Si", "2b", 0, 0, 0.5], ["Te", "8i", 0.2297, 0.2297, 0.3799]], "relaxed_in": "r²SCAN+rVV10", "starting_structure": "a calculated one, made by putting other elements into a structure from the Materials Project or the Crystallography Open Database and relaxing it with the learned potential PET-OMat"}, "ground_state": {"method": "r²SCAN+rVV10", "program": "dft", "energy_above_hull_meV_per_atom": 30, "band_gap_eV": 0.99, "band_gap_with_spin_orbit_eV": 0.81, "magnetic_order": "none"}, "notes_on_the_results": {"notes": ["G₀W₀ starts from r²SCAN without rVV10, whose gap on this structure is 1.02 eV.", "On 64 k-points, with the screening and the empty bands cut off at 100 eV, G₀W₀'s gap is an unconverged 1.51 eV between the final edge states. Extrapolating the mesh, from 32 and 64 points, changes that by +0.02 eV. The DFT code's own correction for the incomplete basis, taken from two further runs on that finer mesh, one without it and one with it and with the program's own choice of bands and screening cutoff, changes it by +0.18 eV. The numerical error is about ±0.25 eV, mostly from the basis. The basis's share of that error isn't measured for this crystal, but is taken as 40% of the correction, and at least 0.25 eV.", "The compact d levels of Ag converge very slowly with the basis in GW, so where they form a band edge, the gap rests on the DFT code's correction for that basis, and may be off by a few tenths of an eV.", "As is usual, this G₀W₀ takes only the self-energy's diagonal, and linearises the quasiparticle equation. The weights Z are from the runs without the basis correction.", "The DFT code gives the quasiparticle levels and their correction for the basis, and our own scripts extrapolate them in k-points and interpolate them onto a denser mesh of k-points."]}, "run_times": {"this_property": ["G₀W₀@r²SCAN quasiparticle energies with their ground state (8 atoms, 32 k-points, 617 bands, 100 eV screening cutoff): 95 s on 4 vCPUs (AMD EPYC).", "G₀W₀@r²SCAN quasiparticle energies with their ground state (8 atoms, 4×4×4 k-mesh, 617 bands, 100 eV screening cutoff): 38 s on 16 vCPUs (AMD EPYC).", "r²SCAN+rVV10 single point with band energies (8 atoms, 5×5×5 k-mesh, bands at 8 k-points): 17 s on 4 vCPUs (AMD EPYC).", "G₀W₀@r²SCAN quasiparticle energies without the basis correction, with their ground state (8 atoms, 4×4×4 k-mesh, 617 bands, 100 eV screening cutoff): 1.9 min on 4 vCPUs (Intel Xeon).", "G₀W₀@r²SCAN quasiparticle energies with the basis correction, with their ground state (8 atoms, 4×4×4 k-mesh, 371 bands, 100 eV screening cutoff): 94 s on 4 vCPUs (Intel Xeon).", "r²SCAN single point, 2 runs (8 atoms): 10 s (36 k-points) and 12 s (147 k-points) on 4 vCPUs (AMD EPYC).", "r²SCAN single point with band energies, 2 runs (8 atoms, 36 k-points): 12 s (bands at 17 k-points) and 16 s (bands at 39 k-points) on 4 vCPUs (AMD EPYC).", "r²SCAN+SOC single point with band energies (8 atoms, 36 k-points, with a search for the band edges over many further k-points): 19 s on 16 vCPUs (AMD EPYC).", "Together these used 40 vCPU-minutes."]}}